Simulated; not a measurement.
{"formula": "BaPbF6", "space_group": "R-3", "property": "point defect", "of": {"defect": "interstitial H"}, "method": {"name": "r²SCAN supercell at one k-point, searched from several starting structures in PBEsol, corrected for its size, and set against HSE06's band edges", "program": "VASP 6.6.1, with our DFT code for the band edges and the permittivity, and pydefect 0.10.1 for the correction"}, "notes": ["Charges from +1 to −1 were calculated, in a supercell of 64 atoms whose images lie 10.0 Å apart. There, at one mean-value k-point, away from Γ, VASP relaxed ten defect structures with PBEsol, and then, with r²SCAN, the best at each charge that the defect held. A relaxation stops, often at its first step in the second functional, once it is predicted to gain under 4 meV more in the first or 8 meV in the second, and that gain is counted. One that runs out of steps may have up to 50 meV left. The size correction (after Kumagai and Oba) uses a static permittivity of 9.2 to 9.9 by axis.", "Only its likeliest places were calculated, so a lower one may have been missed. Only the nearest neighbours are listed, so longer bonds may be left out. In such a compound of Pb, HSE06's gap may be too wide as well as too narrow, and the levels' depths err with it. The edges' error also passes into the formation energies of charged states, and of those with a shallow or localised carrier.", "The remaining notes are on the crystal's structure and ground state.", "The gap of a halide in r²SCAN is typically 25 to 35% too narrow, by our tests."], "values": {"host_band_gap_eV": 5.36, "stable_charges": [1, -1], "transition_levels": [{"charges": "+1/-1", "above_valence_band_eV": 4.19, "below_conduction_band_eV": 1.17}], "formation_energy_with_fermi_level_at_valence_band_top_eV": {"+1": -2.53, "0": 1.91, "-1": 5.85}, "formation_energy_with_fermi_level_in_mid_gap_eV": 0.15, "growth_for_these_energies": {"favours_the_defect": "most", "chemical_potentials_from_elements_at_0_K_eV": {"H": -1.91}, "in_equilibrium_with": ["solid Ba₂PbF₈ (structure by analogy)", "solid Pb₃F₈ (structure by analogy)", "solid BaH₆F₈ from the Materials Project"]}, "capture_of_a_carrier": {"charge_before": -1, "captures": "hole", "zero_phonon_line_eV": 3.94, "relaxation_energy_eV": 2.1, "mean_phonon_energy_meV": null, "huang_rhys_factor": null, "classical_barrier_to_nonradiative_capture_eV": null, "emission_peak_if_radiative_eV": 1.85, "emission_width_at_300_K_eV": 0.81}}, "structure": {"cell": {"a": 7.449, "c": 7.517}, "sites": [["Ba", "3a", 0, 0, 0], ["Pb", "3b", 0, 0, 0.5], ["F", "18f", 0.059, 0.2379, 0.6768]], "relaxed_in": "r²SCAN", "starting_structure": "a calculated one from the Materials Cloud three-dimensional crystals database, as copied in the data set Massive Atomic Diversity"}, "ground_state": {"method": "r²SCAN", "program": "our DFT code", "energy_above_hull_meV_per_atom": 0, "magnetic_order": "none"}, "notes_on_the_results": {"notes": ["Aligned by the mean electrostatic potential, HSE06's valence-band top lies 0.98 eV below r²SCAN's, and its conduction-band bottom 0.37 eV above r²SCAN's, whose gap is 4.01 eV with the supercell's settings. These values leave out spin–orbit coupling, which widens the ground state's gap by 0.02 eV. Unless it is said below, a deep level stays put while those edges move, so its depth changes by that edge's shift.", "The level (+1/−1) takes more than one electron at once (negative U), and there the charge 0 lies 0.25 eV higher.", "At a charge of +1, it has 2 F at 1.15 Å. At a charge of −1, it has 2 F at 1.15 Å, and 3 F atoms have moved 0.8 to 0.9 Å off their sites.", "From H₂ gas at 1000 K and 1 bar, whatever else that would form, H⁺ costs −3.73 eV with the Fermi level at the valence-band top.", "At a charge of −1 the defect can capture a hole from the valence-band top, which frees 3.94 eV. The atoms then rearrange, by 21.8 amu^½ Å in mass-weighted distance, and give 2.10 eV to phonons, so the emission peaks at 1.85 eV. Of that relaxation, 0.48 eV is the correction for the cell's size, mostly for the ions' polarisation beyond it. The motion and its forces are only those within the cell. An atom moves by 1.5 Å or more, so that distance is too long if a like site lies nearer. By the forces that set off that motion, the phonons' mean energy is 27 meV, and so the Huang–Rhys factor is 77. That makes the band 0.56 eV wide at half its height in the cold, and 0.81 eV at 300 K. The two states' parabolas cross 0.41 eV up, which is the classical barrier to capture without light. Any error in HSE06's gap passes into these energies. This capture is at the level (0/−1), 3.94 eV above the valence-band top and 1.42 eV below the conduction-band bottom. That isn't among the levels above, since the state at a charge of 0 misses being stable by 0.25 eV where it comes nearest. In that state, with one unpaired electron and 43% of the atoms' spin on two Pb and one F, it has 2 F at 1.15 Å. One pair of parabolas doesn't describe so long a move, so the phonons' energy, the Huang–Rhys factor and the barrier can't be trusted. The hole is taken from its band's edge, though by this method it first traps itself in this crystal, by 1.52 eV, which would lower the zero-phonon line by as much. In our tests in GaN, this method's emission peaks were 0.15 to 0.9 eV too low.", "H is bonded at −1 as it is at +1, so it isn't a hydride there, and the two electrons are on the host.", "F₂ and H₂ are taken as no richer than at 1000 K and 1 bar, and all else is at 0 K. Steam and hydrogen's other gaseous compounds are counted only as solids at 0 K, so in a crystal that hydrogen reduces easily the true formation energy is higher. With the Fermi level less than 2.53 eV above the valence-band top its energy is below zero, so it would form until it had pushed the Fermi level back."], "on_the_method": {"known_error": "This sort of defect wasn't checked systematically, but donors' levels deeper than 0.1 eV were 0.4 eV from measured ones on average, and anion vacancies' 0.6 eV; formation energies were 0.5 eV off for Schottky and Frenkel pairs, nearly all in halides, and a like calculation of neutral oxygen vacancies was 0.8 eV off."}}, "run_times": {"this_property": ["Our DFT code, r²SCAN single point (8 atoms, 81 k-points): 6 s on 4 vCPUs (AMD EPYC).", "Our DFT code, HSE06 single point with band energies (8 atoms, 54 k-points, bands at 2 k-points): 19 s on 16 vCPUs (AMD EPYC).", "Our DFT code, r²SCAN single point with band energies (8 atoms, 160 k-points, bands at 4 k-points): 8 s on 4 vCPUs (AMD EPYC).", "Our DFT code, r²SCAN DFPT Γ-point phonons, permittivity and Born charges with their ground state (8 atoms, 81 k-points, further k-points of its own for the field's response): 16 s on 16 vCPUs (AMD EPYC).", "pydefect, finite-size charge corrections, 11 runs: 2 to 3 s each on 4 vCPUs (Intel Xeon), summing to 26 s.", "Its runs, timed or not, include those on the perfect crystal, and any on an element, but not those behind its hull of competing phases."]}}